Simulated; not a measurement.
{"formula": "MgTa2O6", "space_group": "P4_2/mnm", "property": "core-level shift in X-ray photoemission", "of": {"line": "O 1s", "reference": "IrO₂, in space group 136"}, "method": {"name": "r²SCAN without spin–orbit coupling, with a core electron taken out of one atom in a supercell of 72 atoms, and the valence electrons relaxed (ΔSCF). Our own script subtracts the reference crystal's result", "program": "VASP 6.6.1, with our DFT code and pydefect 0.10.1 for a charged supercell's images", "known_error": "In our tests on 16 lines of oxides with a gap, 11 shifts were 0.4 to 1.5 eV above the measured ones, by 1.1 on average, and the others, which were Ti's and those of the narrow-gap Bi₂O₂Se, were up to 0.8 below them."}, "notes": ["The hole leaves the supercell charged. The screening part includes a correction of +0.47 eV for its periodic images, with the electrons' permittivity of 4.5 to 5.0 that our DFT code gives in r²SCAN.", "Counted from the valence band's top, as the known error's measurements of such crystals are too, a shift tells as much of that top as of the atom's charge. Counted from the Fermi level, as most spectra are, the line would lie higher by up to that top's real distance from the conduction band. The top is r²SCAN's, whose error differs between kinds of state, so a small shift between two crystals with unlike tops may be the functional's.", "The sites of O are numbered as the structure lists them, and a value without a site is the mean over its atoms.", "A positive shift is a higher binding energy than the reference's. The initial-state part is from the level's depth in the ground state, and the screening part is positive where the hole is screened less well than in the reference. Satellites, vibrations and surfaces are left out.", "The level's depth is from the crystal's own cell, and the screening part from two runs of the supercell with the same settings, with the hole and without. There the hole's atom is a species of its own, and the others may have softer PAW files.", "The reference was calculated at its measured structure.", "The remaining notes are on the crystal's structure and ground state.", "A real form can lie above another if it is made at high pressure or temperature. DFT can also misrank two forms, as r²SCAN puts rutile above anatase, and hcp Co above bcc.", "In a wide-gap oxide of Ti, V, Nb, Ta, Mo or W, the gap in r²SCAN is typically 0 to 15% below the measured edge of absorption, by our tests."], "values": {"binding_energy_from_the_valence_band_top_eV": 528.34, "binding_energy_shift_eV": -1.66, "initial_state_part_eV": -3.24, "screening_part_eV": 1.57, "binding_energy_from_the_valence_band_top_by_site_eV": {"O1": 528.38, "O2": 528.32}, "binding_energy_shift_by_site_eV": {"O1": -1.62, "O2": -1.68}, "initial_state_part_by_site_eV": {"O1": -3.17, "O2": -3.27}, "screening_part_by_site_eV": {"O1": 1.55, "O2": 1.58}, "counted_from": "the valence band's top", "reference_counted_from": "the Fermi level"}, "structure": {"cell": {"a": 4.724, "c": 9.191}, "sites": [["Mg", "2a", 0, 0, 0], ["Ta", "4e", 0, 0, 0.3322], ["O", "4f", 0.3106, 0.3106, 0], ["O", "8j", 0.2977, 0.2977, 0.3244]], "relaxed_in": "r²SCAN", "starting_structure": "a measured one from the Crystallography Open Database"}, "ground_state": {"method": "r²SCAN", "program": "our DFT code", "energy_above_hull_meV_per_atom": 6, "magnetic_order": "none"}, "notes_on_the_results": {"notes": ["The remaining notes are on the crystal's structure and ground state.", "The crystal lies 6 meV per atom above another structure of this formula, one built by analogy with a form of CdTa₂O₆, in space group Pbcn."]}, "run_times": {"this_property": ["Our DFT code, r²SCAN DFPT permittivity and Born charges with their ground state (18 atoms, 75 k-points, 144-point k-mesh for the field's response in a reduced basis): 88 s on 16 vCPUs (AMD EPYC).", "pydefect, image-charge correction: 1 s on 4 vCPUs (Intel Xeon).", "Its runs, timed or not, include those on its reference."]}}